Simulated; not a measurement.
{"formula": "AgPd(BF4)F2", "space_group": "P1", "property": "second-order optical susceptibility", "method": {"name": "r²SCAN perturbation theory to third order, for the electrons at low frequency with the ions held", "program": "The DFT code, with our own scripts for the figures over directions", "known_error": "In our tests on CdTe, ZnGeP₂, GaAs and ZnO, whose gaps in r²SCAN are under 1.5 eV, the largest entries were 1.2, 1.2, 1.35 and 3.2 times those measured with infrared light (ZnO's by Zu et al., arXiv:2304.14532), and a smaller entry was far rougher."}, "notes": ["The response has local fields but no excitons, and keeps r²SCAN's own gap, which is about 1.5 eV on its k-mesh, though a mesh can miss the band edges.", "d is half of χ⁽²⁾, in Voigt's notation with x along a and y in the plane of a and b. Symmetry, and Kleinman's at low frequency, gives the entries that aren't listed, and all change sign in the inverted crystal.", "A powder's d is Kurtz and Perry's root mean square over orientations, which ignores phase matching. The largest d is a size, without its sign.", "Miller's ratio is the powder's d over the cube of the mean linear susceptibility.", "The remaining notes are on the crystal's structure and ground state.", "r²SCAN puts Cu's and Ag's filled d levels too high, so such a compound's gap is typically 1 to 2 eV too narrow, and can close."], "caution": "The crystal's structure or ground state is in some doubt; see the notes after the results.", "values": {"powder_d_pm_per_V": 25.7, "largest_d_with_pump_and_harmonic_polarised_alike_pm_per_V": 56.1, "light_polarised_for_that_d": "at θ = 67° from z and φ = −80° from x", "d_pm_per_V": {"d22": 35.9, "d32": -24.3, "d11": -12.3, "d12": -11.3, "d31": -10.4, "d33": 6.69, "d23": 5.37, "d13": 2.76, "d14": -1.47, "d16": -1.32}, "refractive_indices_for_light_polarised": {"at θ = 56° from z and φ = 165° from x": 1.6, "at θ = 44° from z and φ = 29° from x": 1.676, "at θ = 66° from z and φ = −88° from x": 1.847}, "miller_ratio_pm_per_V": 3.597}, "structure": {"cell": {"a": 4.381, "b": 4.688, "c": 6.905, "alpha": 87.29, "beta": 93.88, "gamma": 62.57}, "sites": [["Ag", "1a", 0, 0, 0], ["Pd", "1a", 0.5216, 0.1862, 0.3674], ["B", "1a", 0.6114, 0.6376, 0.6684], ["F", "1a", 0.2911, 0.8896, 0.6847], ["F", "1a", 0.2825, 0.6218, 0.2553], ["F", "1a", 0.4837, 0.0568, 0.1065], ["F", "1a", 0.5786, 0.3498, 0.6366], ["F", "1a", 0.7556, 0.7083, 0.5055], ["F", "1a", 0.8362, 0.5664, 0.8345]], "relaxed_in": "r²SCAN", "starting_structure": "a calculated one from the Alexandria database"}, "ground_state": {"method": "r²SCAN", "program": "dft", "energy_above_hull_meV_per_atom": 115, "magnetic_order": "none"}, "notes_on_the_results": {"notes": ["The remaining notes are on the crystal's structure and ground state.", "The crystal's relaxation moved far from the starting structure."]}, "run_times": {"this_property": ["r²SCAN DFPT Raman tensors and χ⁽²⁾ with their ground state (9 atoms, 120 k-points, further k-points of its own for the field's response): 2.0 min on 16 vCPUs (Intel Xeon)."]}}